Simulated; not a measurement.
{"formula": "LaCoO3", "space_group": "R-3c", "property": "refractive index and optical absorption", "method": {"name": "r²SCAN+U by independent particles, moved to HSE06's gap, without excitons, local fields, phonons or spin–orbit coupling", "program": "dft", "known_error": "In our tests on 54 crystals with direct gaps over 1.2 eV, it missed the refractive index measured below the gap by 3% on average, while Abbe numbers were about a quarter too high, and absorption near the edge was often only half the measured."}, "notes": ["In a magnet one shift for all transitions is crude, and those within an ion's own shell, which colour many such crystals, are missing. r²SCAN+U misplaces the f levels of La, so the transitions from or to them are unreliable.", "The onsets share the error of HSE06's gap. In our tests on eight compounds of Cr, Fe, Co or Ni without moments, HSE06's gap was always wider than the measured one, by 0.5 to 2.3 eV, about as much as it lay above plain r²SCAN's.", "Coordinates of k are in the reciprocal axes of the conventional cell.", "The remaining notes are on the crystal's structure and ground state.", "In a compound of low-spin Fe, Co or Ni without moments, the gap in r²SCAN+U can be too wide as well as too narrow."], "caution": "Some of these results are doubtful; see the notes after them.", "structure": {"cell": {"a": 5.436, "c": 13.083}, "sites": [["La", "6a", 0, 0, 0.25], ["Co", "6b", 0, 0, 0], ["O", "18e", 0.4491, 0, 0.25]], "relaxed_in": "r²SCAN+U (U = 2.3 eV on Co)", "starting_structure": "a calculated one from the Materials Project"}, "values": {"refractive_index_at_long_wavelengths": 2.45, "electronic_permittivity": 6.01, "refractive_index_at_589_nm": 2.63, "refractive_index_at_589_nm_by_polarisation": {"across c": 2.65, "along c": 2.58}, "birefringence_at_long_wavelengths": 0.049, "birefringence_at_589_nm": 0.067, "abbe_number": null, "onset_of_direct_absorption_at_1_per_μm_eV": 2.9, "onset_above_band_gap_eV": 0.23, "onset_of_direct_absorption_at_10_per_μm_eV": 3.12, "direct_absorption_at_589_nm_per_μm": 0, "efficiency_of_an_ideal_solar_cell_0.5_μm_thick_by_direct_absorption_percent": 5.7}, "ground_state": {"method": "r²SCAN+U", "program": "dft", "energy_above_hull_meV_per_atom": 0, "magnetic_order": "none"}, "notes_on_the_results": {"notes": ["Every transition is moved up by 1.00 eV, which makes the least direct gap 2.74 eV, as in HSE06. The band gap in HSE06 is 2.67 eV, and without phonons nothing is absorbed between the two.", "The transition across r²SCAN+U's least direct gap, at the zone-boundary point k = (0, 0.5, 1), is forbidden or nearly so: its Kane energy 2|p|²/m is under 0.01 eV. The first transition at that point whose mean Kane energy is 1 eV or more lies 0.98 eV higher.", "The polarisations' onsets lie close together: their spread, from where one reaches 1 per μm to where all do, is 0.07 eV.", "Up to 10 eV, the mean ε₂, smoothed, has peaks of 7.4 at 4.0 eV and 6.8 at 7.0 eV.", "The mean index rises by 0.1868 from 656 to 486 nm, for an Abbe number of 8.7, which doesn't count, since the crystal absorbs at or near those wavelengths.", "Sunlight (AM1.5G) offers 4.3 mA/cm² above the band gap of 2.67 eV, of which a film 500 nm thick on a mirror, with no reflection at its front, absorbs 2.6. With only the radiative loss of a perfect absorber with that gap, a film's efficiency would be 5.7%.", "If this gap lies between the filled and the empty d levels of Co, HSE06 may overstate it, since in pyrite it sets such levels over 1 eV farther apart than GW does (Zhang and Jiang, 2021, Front. Chem. 9, 747972). The onsets would then be too high, and the index too low.", "The remaining notes are on the crystal's structure and ground state.", "It has no moments but a trace, of 0.08 μB. Its two spins still fill differently shaped orbitals. That is a mixture of low and high spin, which this method can give near a spin crossover, and which may not be real."]}, "run_times": {"this_property": ["HSE06 single point with band energies (10 atoms, 4×4×4 k-mesh, bands at 2 k-points, spin-polarised): 2.8 min on 16 vCPUs (Intel Xeon).", "r²SCAN+U single point with independent-particle optics, 2 runs (10 atoms, 7×7×7 k-mesh, spin-polarised): 55 s (1 k-point for the optics, 49 empty bands) and 5.9 min (61 empty bands) on 4 vCPUs.", "Together these used 73 vCPU-minutes."]}}